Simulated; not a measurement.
{"formula": "MnSnO3", "space_group": "Pnma", "property": "electric field gradients and quadrupole couplings", "method": {"name": "r²SCAN+U (U = 1.7 eV on Mn)", "program": "dft", "known_error": "In our tests on 74 crystals, none a known magnet or with a U, 83 quadrupole couplings lay typically 10% from the measured ones, but small ones can be far off, and in four salts with nearly degenerate d orbitals Fe's Mössbauer splittings were mostly 1.6 to 3 times too large."}, "notes": ["The gradients are for atoms at rest. Vzz is the tensor's principal value of largest size. A coupling is the size of eQVzz/h, for the isotope's tabulated quadrupole moment Q (Stone, IAEA, INDC(NDS)-0833, 2021). A site's number counts its element's sites in the structure's order.", "Spin–orbit coupling is left out, which can move the gradients at and beside Sn. In our tests it moved some heavy elements' by next to nothing, and Bi's in Bi₂Se₃ by over half.", "The gradients are those of the magnetic state, whose order, uneven filling of the orbitals or slight distortion can give a site a gradient or an asymmetry that the structure's symmetry forbids. Where it makes a site's atoms differ, the largest is given. An NQR line leaves out the hyperfine field of that order, which would split it.", "The remaining notes are on the crystal's structure and ground state.", "In our tests on oxides of divalent Mn or Ni, the gap in r²SCAN with a U was mostly too narrow, by up to 1.8 eV.", "r²SCAN+U can choose the wrong magnetic order, or give one to a crystal that really has none."], "caution": "The crystal's structure or ground state is in some doubt; see the notes after the results.", "values": {"sites": {"Mn": {"Vzz_1e21_V_per_m2": -4.51, "asymmetry": 0.07, "Vzz_axis": "at 43° to its shortest bond (to O)", "isotope": "55Mn", "quadrupole_coupling_size_MHz": 36.0, "highest_NQR_line_MHz": 10.8}, "Sn": {"Vzz_1e21_V_per_m2": 4.95, "asymmetry": 0.22}, "O1": {"Vzz_1e21_V_per_m2": 6.25, "asymmetry": 0.26, "isotope": "17O", "quadrupole_coupling_size_MHz": 3.87, "highest_NQR_line_MHz": 1.15}, "O2": {"Vzz_1e21_V_per_m2": 7.64, "asymmetry": 0.57, "isotope": "17O", "quadrupole_coupling_size_MHz": 4.73, "highest_NQR_line_MHz": 1.34}}}, "structure": {"cell": {"a": 5.494, "b": 7.812, "c": 5.354}, "sites": [["Mn", "4c", 0.0452, 0.25, 0.4924], ["Sn", "4a", 0, 0, 0], ["O", "4c", 0.4326, 0.25, 0.6255], ["O", "8d", 0.1858, 0.5669, 0.6811]], "relaxed_in": "r²SCAN+U (U = 1.7 eV on Mn)", "starting_structure": "a calculated one from the Open Quantum Materials Database"}, "ground_state": {"method": "r²SCAN+U", "program": "dft", "energy_above_hull_meV_per_atom": 28, "magnetic_order": "antiferromagnetic"}, "notes_on_the_results": {"notes": ["Among the atoms of Mn, Vzz lies along 2 different directions.", "By Löwdin's projections, Mn's d orbitals hold 5.22 electrons, and dxy + dx²−y² − (dxz + dyz)/2 − dz² is −0.03, with z along the axis of Vzz. These counts move charge from anions to cations, so they compare only between sites with like neighbours, and to about 0.03 electron. A positive imbalance makes Vzz more positive, but uneven p orbitals, which aren't counted, often outweigh it.", "The remaining notes are on the crystal's structure and ground state.", "Another structure of this formula, a measured one (COD 1004021) in space group R-3, lies 26 meV per atom below the crystal."]}, "run_times": {"this_property": ["r²SCAN+U single point with electric field gradients (20 atoms, 180 k-points, spin-polarised): 28 s on 16 vCPUs (Intel Xeon).", "r²SCAN+U single point (20 atoms, 180 k-points, spin-polarised): 42 s on 16 vCPUs (AMD EPYC).", "Together these used 19 vCPU-minutes."]}}